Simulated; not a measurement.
{"formula": "Li3Mg2IrO6", "space_group": "C2/m", "property": "relaxed structure and formation energy", "method": {"name": "r²SCAN", "program": "our DFT code", "known_error": "On oxides and halides in our tests, it missed measured formation enthalpies by 0.07 eV per atom and volumes by 1% on average. Its competing phases and elements may have used any of our builds. Put on one zero, their energies agreed within 0.13 meV per atom in nine of ten, but about one magnetic run in fifty ended in another state."}, "notes": ["A learned potential took the relaxation's first steps, and DFT finished it. No distortion of lower symmetry was looked for, except any that an order of spins or orbitals brings, so the crystal may be unstable against one.", "The values with spin–orbit coupling rest on a further run, with no atom moved and the spins started along c. All the others leave it out. In our tests on six compounds, our DFT code and VASP differed by 0.01 eV per atom on average in the coupling's effect on the formation energy.", "The hull is built from a list of measured and predicted phases of these elements, in the same method. Most of those were relaxed by a learned potential and then loosely by DFT, which in a few left the potential's cell as it was.", "In our tests the cohesive energies of 22 transition metals missed by 0.4 eV per atom on average, and a compound carries its elements' errors in proportion.", "A label such as Li1 counts that element's sites, in the structure's order.", "The formation energy is relative to bcc Li, hcp Mg, fcc Ir and O₂ molecules.", "Our list of phases has no other structure of this formula, so none was compared.", "Its gap is called direct or indirect in the zone of the magnetic cell, which is twice as large as the crystal's primitive cell and folds its bands.", "Its two gaps alone don't show whether spin–orbit coupling has inverted the bands.", "With spin–orbit coupling a gap in r²SCAN is usually too narrow, unless the bands are inverted, so it needn't be nearer the real one than the gap without.", "The magnetic orders were compared without spin–orbit coupling, which is strong on Ir, and can change which is lowest.", "r²SCAN can choose the wrong magnetic order, or give one to a crystal that really has none."], "caution": "Some of these results are doubtful; see the notes after them.", "values": {"formation_energy_eV_per_atom": -2.085, "energy_above_hull_meV_per_atom": 12, "cohesive_energy_eV_per_atom": 4.78, "band_gap_eV": 0.26, "gap_is_direct": false, "least_direct_gap_eV": 0.27, "density_g_per_cm3": 5.4, "volume_Å3_per_atom": 9.17, "magnetic_order": "antiferromagnetic", "kind_of_order_is_decided_in_this_method": true, "net_moment_μB_per_formula_unit": 0.0, "formation_energy_with_spin_orbit_eV_per_atom": -2.096, "band_gap_with_spin_orbit_eV": 0.15, "dimensions_of_bonding": 3, "is_polar": false, "nearest_neighbours_Å": {"Ir–O": 1.94, "Mg–O": 2.06, "Li–O": 2.1}, "neighbours": {"Li1": "6 O (4 at 2.13 and 2 at 2.22 Å) [LiO₆ octahedron, angles 85 to 95°]", "Li2": "6 O (2 at 2.10, 2 at 2.15 and 2 at 2.18 Å) [LiO₆ octahedron, angles 84 to 94°]", "Mg": "6 O (2 at 2.06, 2 at 2.07 and 2 at 2.09 Å) [MgO₆ octahedron, angles 83 to 94°]", "Ir": "6 O (2 at 1.94 and 4 at 2.01 Å) [IrO₆ octahedron]", "O1": "1 Ir at 1.94 Å, 2 Mg at 2.09 Å and 3 Li (2 at 2.15 and 1 at 2.22 Å)", "O2": "1 Ir at 2.01 Å, 2 Mg at 2.06 and 2.07 Å and 3 Li (1 at 2.10, 1 at 2.13 and 1 at 2.18 Å)"}, "shortest_distances_of_other_pairs_Å": {"Li–Mg": 2.93, "Mg–Mg": 2.94, "Li–Li": 2.94, "Li–Ir": 2.96, "Mg–Ir": 2.96}, "lowest_mixture_of_other_formulas": [{"formula": "Li3IrO4", "space_group": "C2/m", "share_of_atoms": 0.667, "formation_energy_eV_per_atom": -1.658, "structure_is_from": "OQMD"}, {"formula": "MgO", "space_group": "Fm-3m", "share_of_atoms": 0.333, "formation_energy_eV_per_atom": -2.973, "structure_is_from": "the Materials Project"}], "energy_above_that_mixture_meV_per_atom": 12}, "structure": {"cell": {"a": 5.121, "b": 8.94, "c": 5.092, "beta": 109.22}, "sites": [["Li", "2a", 0, 0, 0], ["Li", "4g", 0, 0.331, 0], ["Mg", "4h", 0, 0.1691, 0.5], ["Ir", "2d", 0, 0.5, 0.5], ["O", "4i", 0.2592, 0, 0.7254], ["O", "8j", 0.2377, 0.3388, 0.7341]], "relaxed_in": "r²SCAN", "before_relaxation": {"source": "a calculated one, made by putting other elements into a structure from the Materials Project or the Crystallography Open Database and relaxing it with the learned potential PET-OMat", "space_group": "C2/m", "cell": {"a": 5.212, "b": 9, "c": 5.161, "beta": 110.16}, "sites": [["Li", "2a", 0, 0, 0], ["Li", "4g", 0, 0.338, 0], ["Mg", "4h", 0, 0.1669, 0.5], ["Ir", "2d", 0, 0.5, 0.5], ["O", "4i", 0.2585, 0, 0.73], ["O", "8j", 0.2384, 0.3401, 0.7327]]}}, "notes_on_the_results": {"notes": ["Through its 6 O, each Li shares edges with 6 Li, 4 Mg and 2 Ir, and corners with 4 Mg and 2 Ir. Through its 6 O, Mg shares edges with 6 Li, 3 Mg and 3 Ir, and corners with 6 Li. Through its 6 O, Ir shares edges with 6 Li and 6 Mg, and corners with 6 Li.", "The relaxed crystal is itself among the listed phases, one from OQMD.", "Without a U, the gap in r²SCAN of a compound with moments on an open d shell can be several times too narrow.", "By the formula's charges, its Ir has four 5d electrons, and in an octahedron spin–orbit coupling usually leaves such an ion with no moment (J = 0). So the real crystal may well have no moments on Ir, and no order of them. In our tests K₂OsBr₆ and Ba₂YIrO₆ kept their moments even with the coupling, though both are really non-magnetic (Warzanowski et al., doi:10.1103/PhysRevB.108.125120, 2023; and Hammerath et al., arXiv:1707.06027, 2017)."]}, "run_times": {"relaxation_and_ground_state": ["Our DFT code, r²SCAN single point, 4 runs (12 atoms): from 5 s (192 k-points, light settings) to 19 s (192 k-points, spin-polarised, light settings) on 4 vCPUs, summing to 39 s.", "Our DFT code, r²SCAN single point, 10 runs (spin-polarised): from 5 s (24 atoms, 96 k-points, light settings) to 38 s (24 atoms, 500 k-points) on 16 vCPUs, summing to 2.9 min.", "Our DFT code, r²SCAN relaxation, 2 runs (spin-polarised): 31 s (12 atoms, 392 k-points, 8 steps) and 31 s (24 atoms, 90 k-points, 7 steps) on 16 vCPUs.", "Our DFT code, r²SCAN single point with band energies, 4 runs (24 atoms, spin-polarised): from 6 s (60 k-points, bands at 14 k-points) to 48 s (500 k-points, bands at 182 k-points) on 16 vCPUs, summing to 99 s.", "Our DFT code, r²SCAN+SOC single point with band energies, 2 runs (24 atoms, 60 k-points): 19 s (bands at 14 k-points) and 56 s (with a search for the band edges over many further k-points) on 16 vCPUs.", "Together these used 1.9 vCPU-hours."]}}